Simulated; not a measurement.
{"material": "amorphous SiO₂/largely crystalline HfO₂ with an oxide layer of 75% Sr and 25% Sn", "family": "dipole layers between amorphous silica and largely crystalline hafnia", "design": {"dopant": "Sr", "codopant": "Sn", "share": 25}, "added_cations_1e14_per_cm2": {"Sn": 1.81, "Sr": 5.44}, "method": "Learned potentials made this structure. NEP89 quenched the two films, and PET-MAD relaxed them, and then, with every mass set to 25 u, melted the middle of the stack at 5000 K, held it at 3200 K for 4.5 ps, cooled it to 1400 K in 9 ps and then to 100 K, and relaxed it. r²SCAN at 500 eV (PAW, Γ point, dipole correction) then relaxed it for up to 12 steps, towards 0.12 eV/Å. Atoms tagged 0 stayed where the potentials put them, and those tagged 2 moved as one body. The undoped stacks' and crystalline oxides' values were calculated beforehand in the DFT code, with the same PAW files. A threshold shift is the vacuum step of a blank, which is the same stack with a layer of HfO₂, less this stack's.", "check_against_measurements": "This method missed its check: for six elements, differences between mean shifts were 0.32 V off, where 0.25 was allowed and predicting no change gives 0.44. That supports a large change's direction, and not its size. The other quantities are unchecked. No measured shift was compared for Sn. Measured with Sr alone, in other stacks: the most negative of five caps of unknown dose (Kirsch et al., Applied Physics Letters, 2008), whose shifts were 0.25 to 0.6 V in size (Sivasubramani et al., VLSI Symposium 2007).", "limits": "There is no silicon channel, gate metal or fixed charge, and the layer was put at the interface by hand. The potentials have no explicit long-range electrostatics. PET-MAD's energies favour large dipoles more than r²SCAN's do, so it probably exaggerates differences between layers. The slab's free faces can set its gap. The melt's height is fixed by an assumed volume for each oxide, which the added thickness mostly repeats.", "note": "This is one small glass. Its step scatters from glass to glass by 0.6 to 1.2 V, depending on the layer, so only the mean of many is a prediction. A state's shares are as the DFT code divides it among the atoms, and another division would give other shares.", "zero_of_the_shifts": "The blank only adds HfO₂ to HfO₂, which should shift nothing, yet its vacuum step lies 0.26 ± 0.05 V from that of the stack with no layer, for an unknown cause. So the zero of these shifts is unsure by about that much, and those from the blank were mostly more negative than the measured ones.", "threshold_shift_of_all_cells_V": {"mean": -0.89, "standard_error": 0.088, "cells": 121, "mean_from_the_stack_with_no_layer": -0.623}, "r2SCAN": {"vacuum_step_hafnia_less_silica_eV": -1.324, "slab_gap_eV": 3.603, "highest_filled_state_shares": {"O": 0.94, "Si": 0.04, "Hf": 0.0, "Sn": 0.0, "Sr": 0.02}, "lowest_empty_state_shares": {"O": 0.62, "Si": 0.02, "Hf": 0.08, "Sn": 0.23, "Sr": 0.05}, "threshold_shift_V": 0.048, "largest_force_left_eV_per_angstrom": 0.108, "dopants": {"Sn": {"effective_coordination_number": 3.95, "oxygen_bond_angstrom": 1.946, "share_of_its_oxygens_on_Si": 0.25, "share_of_its_oxygens_on_Hf": 0.62}, "Sr": {"effective_coordination_number": 5.23, "oxygen_bond_angstrom": 2.513, "share_of_its_oxygens_on_Si": 0.52, "share_of_its_oxygens_on_Hf": 0.56}}, "Si_O_Si_bridges": 42, "oxygens_on_one_Si": 12, "O_O_bonds": 0}, "structure_from_the_learned_potentials": {"cell_angstrom": [10.5, 10.5, 29.0], "elements": "O O O O O O Si O Si Si Si O O O O O Si Si Si O O O O O O Si Si Si O O O Si O O O O Si O O O O Si O O O O Si Si O O Si Si O O Si O O O O O Si Si Si Si O O O Si O O O Si O O Hf O O Hf Hf Hf O O O Hf O O O O Hf O O O Hf O O Hf O O O O Hf O Hf O O Hf O O O O O O Hf Hf Hf O Hf Hf O O O Hf Hf O Hf O O O Hf O Hf O O O O O O O O Hf Hf O O Hf O O O Sn Sr O O O O Sr Sr Sr O Sn O Sr O Sr", "tags": "010001100100101110101101100111011110100001101111011100001100000110101010222211121121122122122121222111221222211122111111122211121211212121222211111111111111111111", "positions_angstrom": [[2.609, 7.785, 8.165], [7.277, 6.684, 12.39], [5.663, 5.964, 8.382], [4.306, 8.141, 6.217], [8.296, 1.01, 6.053], [7.185, 0.628, 13.161], [9.906, 9.735, 12.096], [8.242, 5.737, 7.377], [5.286, 4.387, 8.316], [9.327, 4.301, 11.347], [10.488, 8.053, 6.331], [6.395, 3.799, 7.306], [2.418, 6.884, 12.805], [2.153, 3.563, 5.597], [5.448, 3.804, 9.808], [1.377, 9.822, 9.121], [1.912, 8.035, 11.747], [8.825, 5.439, 5.89], [1.296, 8.22, 8.944], [3.838, 4.085, 7.654], [4.168, 0.777, 10.008], [5.295, 6.861, 13.924], [0.274, 1.742, 5.886], [5.728, 2.298, 11.846], [4.878, 10.447, 12.378], [6.728, 1.001, 6.383], [0.624, 3.317, 6.131], [3.544, 0.157, 11.421], [7.704, 7.007, 9.695], [10.025, 0.102, 10.73], [6.477, 1.127, 8.011], [5.537, 0.358, 9.157], [7.715, 3.96, 11.341], [6.614, 0.208, 10.405], [5.429, 4.797, 12.295], [6.797, 8.0, 7.401], [0.83, 3.491, 9.285], [1.538, 8.068, 5.813], [9.853, 0.628, 8.081], [2.889, 5.972, 6.141], [6.051, 10.086, 5.96], [6.282, 5.773, 13.313], [2.525, 1.104, 12.198], [4.785, 4.361, 5.237], [0.129, 1.546, 16.247], [9.834, 3.746, 9.94], [3.676, 3.004, 16.029], [0.314, 0.512, 9.374], [9.567, 6.902, 5.593], [1.111, 1.887, 9.533], [6.236, 0.735, 11.915], [8.291, 7.101, 11.189], [9.976, 4.324, 5.561], [4.895, 9.647, 8.281], [7.15, 6.618, 8.194], [6.222, 2.207, 5.4], [3.048, 9.096, 11.312], [1.239, 7.475, 10.383], [7.487, 4.775, 5.128], [0.604, 3.731, 7.685], [3.409, 4.463, 6.12], [5.507, 8.925, 6.963], [6.265, 3.812, 5.686], [6.125, 3.731, 11.267], [9.458, 5.968, 11.392], [0.049, 7.833, 7.982], [10.03, 3.812, 12.713], [2.859, 7.511, 6.581], [8.836, 8.536, 11.703], [9.984, 9.557, 5.982], [9.831, 0.163, 13.379], [9.77, 0.587, 6.474], [8.832, 3.636, 21.858], [1.839, 8.887, 21.865], [7.082, 10.301, 22.344], [3.582, 1.241, 23.873], [3.634, 10.044, 20.174], [3.683, 5.971, 17.873], [3.385, 0.823, 18.569], [5.334, 2.388, 23.446], [9.088, 1.859, 18.843], [3.555, 4.978, 20.075], [3.588, 8.932, 23.824], [6.661, 4.495, 16.456], [8.343, 4.816, 17.833], [1.836, 6.165, 22.056], [7.085, 6.492, 23.868], [3.135, 6.444, 16.044], [7.084, 5.051, 22.342], [1.835, 3.638, 21.861], [0.002, 4.628, 20.298], [5.337, 3.634, 21.86], [3.584, 10.3, 22.347], [7.283, 2.317, 16.433], [8.834, 8.885, 21.862], [0.956, 3.35, 16.346], [0.086, 6.492, 23.87], [5.333, 0.914, 22.058], [7.085, 1.242, 23.868], [8.891, 9.961, 17.997], [0.145, 0.604, 18.271], [6.769, 2.472, 19.195], [8.833, 2.389, 23.444], [3.586, 3.683, 23.818], [5.275, 4.638, 17.976], [1.836, 7.636, 23.448], [1.835, 0.915, 22.057], [0.084, 1.243, 23.871], [3.586, 6.49, 23.869], [4.208, 7.629, 18.81], [0.089, 4.964, 15.724], [4.993, 3.707, 15.485], [0.084, 10.302, 22.346], [3.585, 5.051, 22.342], [8.697, 3.69, 19.582], [1.86, 10.093, 17.895], [5.412, 9.058, 19.67], [5.355, 3.723, 19.787], [7.106, 4.793, 20.287], [2.823, 3.825, 17.225], [7.084, 8.012, 18.843], [5.335, 7.637, 23.444], [1.834, 2.388, 23.446], [0.084, 8.933, 23.822], [10.123, 5.903, 17.662], [1.714, 5.919, 18.424], [7.152, 10.098, 20.257], [8.834, 0.912, 22.056], [1.8, 3.886, 19.577], [5.333, 8.886, 21.859], [7.326, 0.966, 17.917], [0.211, 3.898, 18.093], [5.335, 6.163, 22.054], [1.519, 1.933, 18.973], [7.082, 8.934, 23.818], [6.964, 9.801, 16.298], [7.084, 3.685, 23.82], [9.9, 7.348, 19.053], [0.082, 3.684, 23.817], [0.084, 5.052, 22.343], [8.835, 7.637, 23.447], [8.835, 6.164, 22.056], [10.488, 10.047, 20.11], [8.811, 8.872, 19.752], [3.37, 9.297, 14.698], [2.461, 2.912, 14.894], [7.231, 4.957, 14.389], [7.464, 8.01, 16.875], [9.572, 6.173, 14.007], [3.865, 1.492, 16.59], [3.824, 2.45, 19.623], [1.909, 4.296, 10.101], [6.302, 6.481, 16.476], [5.346, 0.215, 14.902], [1.808, 8.209, 19.59], [8.679, 2.06, 14.224], [5.384, 0.093, 18.339], [3.519, 7.415, 14.428], [9.181, 7.176, 16.298], [2.391, 3.539, 12.206], [0.738, 8.829, 12.555], [1.555, 0.313, 14.413]]}, "structure_after_r2SCAN": {"cell_angstrom": [10.5, 10.5, 29.0], "elements": "O O O O O O Si O Si Si Si O O O O O Si Si Si O O O O O O Si Si Si O O O Si O O O O Si O O O O Si O O O O Si Si O O Si Si O O Si O O O O O Si Si Si Si O O O Si O O O Si O O Hf O O Hf Hf Hf O O O Hf O O O O Hf O O O Hf O O Hf O O O O Hf O Hf O O Hf O O O O O O Hf Hf Hf O Hf Hf O O O Hf Hf O Hf O O O Hf O Hf O O O O O O O O Hf Hf O O Hf O O O Sn Sr O O O O Sr Sr Sr O Sn O Sr O Sr", "tags": "010001100100101110101101100111011110100001101111011100001100000110101010222211121121122122122121222111221222211122111111122211121211212121222211111111111111111111", "positions_angstrom": [[2.609, 7.785, 8.165], [7.277, 6.756, 12.213], [5.663, 5.964, 8.382], [4.306, 8.141, 6.217], [8.296, 1.01, 6.053], [7.219, 0.331, 13.114], [9.917, 9.836, 12.057], [8.242, 5.737, 7.377], [5.286, 4.387, 8.316], [9.346, 4.448, 11.35], [10.488, 8.053, 6.331], [6.395, 3.799, 7.306], [2.513, 7.074, 12.616], [2.153, 3.563, 5.597], [5.415, 3.715, 9.777], [1.444, 9.896, 8.928], [1.88, 8.239, 11.693], [8.825, 5.439, 5.89], [1.3, 8.296, 8.887], [3.838, 4.085, 7.654], [4.226, 0.937, 9.938], [5.181, 7.057, 13.501], [0.274, 1.742, 5.886], [6.19, 2.288, 11.836], [4.876, 10.564, 12.264], [6.728, 1.001, 6.383], [0.624, 3.317, 6.131], [3.547, 0.418, 11.366], [7.751, 7.108, 9.614], [10.152, 0.113, 10.665], [6.477, 1.127, 8.011], [5.544, 0.362, 9.128], [7.75, 4.234, 11.009], [6.63, 0.085, 10.334], [5.455, 4.779, 12.148], [6.797, 8.0, 7.401], [0.94, 3.526, 9.278], [1.538, 8.068, 5.813], [9.853, 0.628, 8.081], [2.889, 5.972, 6.141], [6.051, 10.086, 5.96], [6.197, 5.919, 13.089], [2.701, 1.478, 12.192], [4.785, 4.361, 5.237], [-0.231, 1.994, 15.87], [10.024, 3.774, 10.075], [3.289, 3.365, 15.652], [0.396, 0.56, 9.3], [9.567, 6.902, 5.593], [1.213, 1.916, 9.465], [6.348, 0.623, 11.848], [8.345, 7.204, 11.081], [9.976, 4.324, 5.561], [4.895, 9.647, 8.281], [7.15, 6.618, 8.194], [6.222, 2.207, 5.4], [2.869, 9.435, 11.257], [1.193, 7.657, 10.358], [7.487, 4.775, 5.128], [0.604, 3.731, 7.685], [3.409, 4.463, 6.12], [5.507, 8.925, 6.963], [6.265, 3.812, 5.686], [6.25, 3.736, 11.151], [9.536, 6.11, 11.311], [0.049, 7.833, 7.982], [9.728, 3.985, 12.829], [2.859, 7.511, 6.581], [8.834, 8.635, 11.673], [9.984, 9.557, 5.982], [9.85, 0.335, 13.279], [9.77, 0.587, 6.474], [8.372, 4.038, 21.415], [1.379, 9.289, 21.422], [6.622, 10.702, 21.9], [3.122, 1.643, 23.429], [3.16, 10.406, 19.743], [3.35, 6.304, 17.525], [2.91, 1.184, 18.158], [4.874, 2.79, 23.003], [8.657, 2.232, 18.443], [3.152, 5.342, 19.65], [3.128, 9.334, 23.38], [6.311, 4.694, 16.15], [7.952, 5.076, 17.468], [1.375, 6.567, 21.612], [6.625, 6.893, 23.424], [2.782, 6.643, 15.672], [6.624, 5.452, 21.899], [1.375, 4.039, 21.418], [-0.479, 5.042, 19.783], [4.877, 4.036, 21.416], [3.123, 10.702, 21.904], [6.821, 2.554, 16.132], [8.374, 9.286, 21.418], [0.581, 3.841, 15.806], [-0.374, 6.893, 23.427], [4.873, 1.315, 21.615], [6.624, 1.644, 23.425], [8.52, 10.338, 17.602], [-0.284, 1.04, 17.835], [6.359, 2.785, 18.91], [8.373, 2.79, 23.0], [3.125, 4.084, 23.374], [4.846, 4.857, 17.567], [1.376, 8.038, 23.004], [1.374, 1.316, 21.614], [-0.376, 1.644, 23.427], [3.126, 6.891, 23.425], [3.805, 8.021, 18.387], [-0.136, 5.602, 15.51], [4.643, 3.971, 15.069], [-0.376, 10.703, 21.903], [3.124, 5.452, 21.899], [8.199, 4.011, 19.244], [1.409, 10.491, 17.375], [4.966, 9.439, 19.259], [4.914, 4.032, 19.386], [6.626, 5.184, 19.854], [2.414, 4.146, 16.838], [6.66, 8.332, 18.546], [4.875, 8.039, 23.0], [1.374, 2.789, 23.002], [-0.377, 9.335, 23.378], [9.776, 6.203, 17.442], [1.349, 6.298, 18.046], [6.724, 10.536, 19.774], [8.374, 1.314, 21.612], [1.402, 4.202, 19.143], [4.872, 9.287, 21.416], [6.902, 1.222, 17.662], [-0.067, 4.186, 17.629], [4.875, 6.564, 21.61], [1.081, 2.225, 18.719], [6.622, 9.335, 23.375], [6.51, 10.032, 16.102], [6.624, 4.086, 23.377], [9.551, 7.739, 18.751], [-0.379, 4.086, 23.374], [-0.376, 5.454, 21.9], [8.375, 8.039, 23.004], [8.375, 6.566, 21.613], [10.067, 10.447, 19.702], [8.428, 9.248, 19.335], [3.33, 9.552, 14.544], [2.121, 3.348, 14.482], [7.051, 5.206, 14.28], [6.93, 8.203, 16.573], [9.375, 6.786, 13.864], [3.381, 1.823, 16.161], [3.351, 2.819, 19.206], [2.069, 4.366, 9.972], [5.677, 6.75, 16.193], [5.112, 0.677, 14.698], [1.387, 8.607, 19.14], [8.472, 2.128, 14.027], [4.898, 0.475, 17.945], [3.527, 7.684, 14.254], [8.695, 7.483, 16.11], [2.814, 3.967, 12.086], [0.675, 8.872, 12.598], [1.5, 0.621, 14.384]]}, "run_times": ["melt and quench of 2 cells with the learned potential PET-MAD, 64 runs (162 atoms): 2,131 to 4,715 s each on 4 vCPUs (AMD EPYC, Intel Xeon).", "r²SCAN relaxation, 127 runs (162 atoms): 116 to 2,075 s each on 16 vCPUs (AMD EPYC, Intel Xeon).", "HSE06 single point, 3 runs (162 atoms): 518 to 958 s each on 16 vCPUs (AMD EPYC)."]}